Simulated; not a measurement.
{"formula": "Tm2Au2In", "space_group": "P4/mbm", "property": "surface energy and work function", "of": {"face": "(1 1 0)", "terminations": ["2 In, with Tm at 0.91 Å beneath it as cut", "Tm, with Au at 0.42 Å beneath it as cut"]}, "method": {"name": "r²SCAN on a slab", "program": "our DFT code", "known_error": "In our r²SCAN tests, work functions were 0.2 eV too low on average and up to 0.7 (37 faces of 16 crystals), and five elements' mean surface energies within 21% of measurement; compounds' are untested."}, "notes": ["The surface stress is rough: in our test on one face of a metal, it went from 0.8 to 1.9 N/m with the mesh and the thickness.", "The cut breaks 19.8 Tm–In (3.44 Å), 9.9 Au–In (3.08 Å) and 9.9 Tm–Au (2.89 Å) bonds per nm², for the two new faces together.", "The slab's two sides differ, so its energy and stress are their means, and any pair of numbers is in the order of the terminations.", "The slab is bare and stoichiometric. A learned potential (PET-OMat) chose its cut and starting positions, from which r²SCAN relaxed it, with its middle held. A reconstruction may have been missed, and no other thickness was tried.", "The values leave out spin–orbit coupling.", "The remaining notes are on the crystal's structure and ground state.", "Tm is calculated as trivalent, with its 4f electrons held in the core, so their moment and levels are left out. Its PAW file is pslibrary's, regenerated with an added f projector that was set by agreement with VASP.", "The ground state's values with spin–orbit coupling are our DFT code's without it, plus the changes that VASP finds in r²SCAN, since our DFT code can't add it with our PAW files that hold 4f electrons in the core."], "values": {"mean_surface_energy_J_per_m2": 1.33, "work_function_eV": [4.3, 3.44], "mean_tensile_surface_stress_averaged_over_directions_N_per_m": 0.8, "outer_atoms_move_out_from_slab_middle_A": [{"In": -0.2}, {"Tm": -0.22}]}, "structure": {"cell": {"a": 7.839, "c": 3.638}, "sites": [["Tm", "4g", 0.1678, 0.6678, 0], ["Au", "4h", 0.3704, 0.8704, 0.5], ["In", "2b", 0, 0, 0.5]], "relaxed_in": "r²SCAN", "starting_structure": "a calculated one from the Materials Project", "slab": {"atoms": 30, "thickness_A": 16.6, "surface_cell": {"a": 3.64, "b": 11.09, "gamma": 90.0}}}, "ground_state": {"method": "r²SCAN", "program": "our DFT code", "energy_above_hull_meV_per_atom": 0, "magnetic_order_without_4f_moments": "none"}, "notes_on_the_results": {"notes": ["Another cut of this face gives 1.3 J/m²."]}, "run_times": {"this_property": ["The learned potential PET-OMat, first guess at the structure, which DFT may not use (10 atoms): 13 s on 4 vCPUs (AMD EPYC).", "The learned potential PET-OMat, screening and relaxations of candidate slabs, 3 runs (at most 112 atoms): from 36 s (1 face) to 2.6 min (10 faces) on 16 vCPUs, summing to 4.8 min.", "Our DFT code, r²SCAN relaxation in a fixed cell, 5 runs (cell with vacuum): from 56 s (30 atoms, 40 k-points, 5 steps) to 2.1 min (40 atoms, 20 k-points, 5 steps) on 16 vCPUs, summing to 6.7 min.", "Our DFT code, r²SCAN single point, 9 runs: from 18 s (10 atoms, 945 k-points) to 82 s (40 atoms, 42 k-points, cell with vacuum) on 16 vCPUs, summing to 7.0 min.", "Together these used 4.9 vCPU-hours.", "These runs were for 5 cuts of its faces together."]}}